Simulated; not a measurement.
{"material": "rutile TiO₂ with 1 Zn for Ti and 2 F for O in 8 formula units, in the lowest arrangement found, stress-free", "wanted": "its energy against competing phases", "series": ["rutile TiO₂ with 1 M for Ti and 2 F for O in 8 formula units, in the lowest arrangement found, stress-free: M changes", "rutile TiO₂ with 1 Zn for Ti in 8 formula units, made neutral, in the lowest arrangement found, stress-free: what makes it neutral changes", "rutile TiO₂ with n times 1 Zn for Ti and 2 F for O, in the lowest arrangement found, stress-free: the share changes"], "method": "Plane-wave PAW DFT in VASP 6.6.1 (a patched build, r10 and r13), at 0 K and without spin, in a neutral periodic cell, Ti₇ZnO₁₄F₂. It has a cutoff of 600 eV, mostly the GW potentials, a correction for Pulay stress, and 16 k-points, moved a quarter of a step off Γ. The learned potential PET-MAD relaxed all 29 distinct arrangements of the added and missing atoms. It then searched for distortions from 203 shaken starts, and PBEsol relaxed its lowest 5 minima and went on from the lowest. The arrangements had two searches, of which the second and longer favoured symmetric ones, and replaced the first only if PBEsol put it 3 meV per formula unit lower. Each functional relaxed the atoms and the lattice itself, and went on downhill wherever a vibration at Γ was unstable, alone or with a strain, whose stiffness was taken from the learned potential. So only distortions with this cell's period were tried. Each other phase has its own search and relaxations, in a cell and on a k-mesh of its own. The α-PbO₂-type cell had no test of its vibrations in DFT. HSE06's energies are for the r²SCAN+rVV10 structures, as PBEsol's on a fine k-mesh plus the hybrid's change from it on a coarse one.", "definitions": "A formula unit is that of the undoped host, TiO₂, with its share of any added or missing atoms. Energies have no zero-point or thermal part, and no surfaces. A cell's framework is the bonds of the cations on Ti's sites, up to 1.3 times each one's mean length. The cell counts as its phase while it keeps most of the ideal framework's bonds, gains few others, and keeps roughly its shape, so it may be tilted, distorted, or rebuilt around a dopant. Coordinations are Hoppe's effective ones.", "known_errors": ["Against measurements, where the first method is judged by marks that were set beforehand.", "The enthalpy from undoped rutile to anatase, brookite and α-PbO₂-type TiO₂, in r²SCAN+rVV10, PBEsol, the LDA and HSE06: 3 changes are off by 169%, 287%, 240% and 305% of their mean size (mark 50%); the sign is right in 0, 0, 0 and 0 of 3 (mark 100%). That misses.", "Every method here puts undoped anatase, brookite and α-PbO₂-type TiO₂ below rutile, though all three are measured to lie above it.", "In four cases, finer k-meshes moved these energies by up to 1.5 meV per formula unit (6% of that difference), and HSE06's by up to 4 meV (1% of that one).", "A doped cell is one arrangement, and not an average over them. So the arrangement, and the cell's shape, can decide the sign of a change, and of a trend with the share.", "The learned potential slightly favours polar forms. Of the first 135 cells that were searched again from another seed, two ended lower, by 1 and 4 meV per formula unit. "], "the anatase phase's energy over the rutile one's, in meV per formula unit": {"r²SCAN+rVV10": 66.7, "PBEsol": 5.5, "LDA": 35.4, "HSE06": -15.9, "methods_agree_on_the_sign": "no"}, "the α-PbO₂-type phase's energy over the rutile one's, in meV per formula unit": {"r²SCAN+rVV10": 4.9, "PBEsol": 8.1, "LDA": 4.0, "HSE06": 18.7, "methods_agree_on_the_sign": "yes"}, "changes": {"from": "rutile TiO₂, stress-free", "the anatase phase's energy over the rutile one's, in meV per formula unit": {"r²SCAN+rVV10": 71.0, "PBEsol": 68.3, "LDA": 70.0, "HSE06": 75.4, "methods_agree_on_the_sign": "yes"}, "the α-PbO₂-type phase's energy over the rutile one's, in meV per formula unit": {"r²SCAN+rVV10": 31.5, "PBEsol": 30.5, "LDA": 32.5, "HSE06": 24.9, "methods_agree_on_the_sign": "yes"}}, "each_phase_in_r²SCAN+rVV10": {"rutile": {"space_group": "C2/m", "a_b_c_A": [4.613, 4.613, 2.966], "volume_per_formula_unit_A3": 31.54, "mean_bond_A_and_coordination": {"Ti": [1.942, 5.7], "Zn": [2.035, 5.8]}, "framework's_bonds": {"ideal": 48, "lost": 0, "new": 0}, "largest_shift_from_an_ideal_site_A": 0.19, "HSE06_gap_eV": 3.75}, "anatase": {"space_group": "P-42m", "a_b_c_A": [3.802, 3.802, 9.542], "volume_per_formula_unit_A3": 34.49, "mean_bond_A_and_coordination": {"Ti": [1.938, 5.9], "Zn": [2.047, 5.5]}, "framework's_bonds": {"ideal": 48, "lost": 0, "new": 0}, "largest_shift_from_an_ideal_site_A": 0.24, "HSE06_gap_eV": 3.61}, "α-PbO₂-type": {"space_group": "P1", "a_b_c_A": [4.557, 5.52, 4.939], "volume_per_formula_unit_A3": 31.06, "mean_bond_A_and_coordination": {"Ti": [1.933, 5.5], "Zn": [2.04, 5.4]}, "framework's_bonds": {"ideal": 48, "lost": 0, "new": 0}, "largest_shift_from_an_ideal_site_A": 0.21, "HSE06_gap_eV": 4.32}}, "run_times": ["a search with the learned potential PET-MAD, 3 runs (24 atoms): 71 to 147 s each on 16 vCPUs (AMD EPYC, Intel Xeon).", "a search with the learned potential PET-MAD, 3 runs (24 atoms): 85 to 165 s each on 32 vCPUs (AMD EPYC, Intel Xeon).", "PBEsol relaxation in VASP, 20 runs (24 atoms): 70 to 599 s each on 16 vCPUs (AMD EPYC, Intel Xeon).", "PBEsol forces on displaced atoms in VASP, 5 runs (24 atoms): 818 to 1,313 s each on 16 vCPUs (AMD EPYC, Intel Xeon).", "r²SCAN+rVV10 relaxation in VASP, 3 runs (24 atoms): 576 to 1,804 s each on 16 vCPUs (AMD EPYC, Intel Xeon).", "PBEsol permittivity and Born charges by perturbation theory in VASP, 3 runs (24 atoms): 869 to 1,413 s each on 16 vCPUs (AMD EPYC).", "r²SCAN+rVV10 forces on displaced atoms in VASP, 7 runs (24 atoms): 660 to 1,368 s each on 16 vCPUs (AMD EPYC, Intel Xeon).", "r²SCAN+rVV10 forces on a crystal that slides across the grid in VASP, 3 runs (24 atoms): 144 to 501 s each on 16 vCPUs (AMD EPYC, Intel Xeon).", "r²SCAN+rVV10 relaxation under constant forces in VASP, 2 runs (24 atoms): 1,015 to 1,807 s each on 16 vCPUs (AMD EPYC).", "r²SCAN+rVV10 levels on a fine mesh in VASP (24 atoms): 536 s on 16 vCPUs (AMD EPYC).", "PBEsol relaxation under constant forces in VASP (24 atoms): 471 s on 16 vCPUs (AMD EPYC).", "PBEsol levels on a fine mesh in VASP, 4 runs (24 atoms): 188 to 467 s each on 16 vCPUs (AMD EPYC, Intel Xeon).", "LDA relaxation in VASP, 3 runs (24 atoms): 101 to 257 s each on 16 vCPUs (AMD EPYC, Intel Xeon).", "LDA forces on displaced atoms in VASP, 3 runs (24 atoms): 166 to 805 s each on 16 vCPUs (AMD EPYC).", "LDA permittivity and Born charges by perturbation theory in VASP (24 atoms): 1,120 s on 16 vCPUs (AMD EPYC).", "LDA relaxation under constant forces in VASP (24 atoms): 323 s on 16 vCPUs (Intel Xeon).", "LDA levels on a fine mesh in VASP (24 atoms): 270 s on 16 vCPUs (AMD EPYC).", "HSE06 single point in VASP, 3 runs (24 atoms): 702 to 808 s each on 32 vCPUs (AMD EPYC).", "dielectric-dependent hybrid single point in VASP (24 atoms): 624 s on 32 vCPUs (AMD EPYC)."]}